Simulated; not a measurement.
{"formula": "Mg2FeF6", "space_group": "P4_2/mnm", "property": "magnetic ordering temperature, exchange couplings and magnons", "method": {"name": "r²SCAN+U (U = 2.5 eV on Fe) fit to collinear orders' energies, with a classical Monte Carlo", "program": "The DFT code and UppASD 6.0.2", "known_error": "On oxides and fluorides with a U it was mostly too low, and came within a quarter of the measured ordering temperature for 7 of 9 in our first test but only 1 of 11 in a second, where it gave 0.1 to 2 times the measured one, and it was far too high for a ferromagnetic iodide."}, "notes": ["These values belong to the calculated collinear order, which may well not be the real one, and another order would have others.", "The couplings are from the energies of collinear orders, with the relaxed crystal held. 13 runs were made, in cells of up to 36 atoms. The k-meshes have 24 to 75 points.", "The model leaves out anisotropy, which can hold a collinear order against a small gain.", "The Curie–Weiss temperature is much rougher than an ordering temperature, and can have the wrong sign where couplings compete.", "A coupling's neighbours are the number of such pairs that an atom of its first site has, on average.", "With the same couplings, quantum spins S would have mean-field and Curie–Weiss temperatures (S + 1)/S times as large as these classical ones.", "With a U the couplings and magnons may still be too strong. Classical spins order too low, which can hide that in the temperature.", "The remaining notes are on the crystal's structure and ground state.", "In our tests on five chlorides and bromides, the gap in r²SCAN with a U was up to 1.5 eV too narrow. We have tested no fluoride, whose gap may be several eV too narrow.", "r²SCAN+U can choose the wrong magnetic order, or give one to a crystal that really has none."], "caution": "Some of these results are doubtful; see the notes after them.", "structure": {"cell": {"a": 4.662, "c": 9.37}, "sites": [["Mg", "4e", 0, 0, 0.3323], ["Fe", "2a", 0, 0, 0], ["F", "4f", 0.3075, 0.3075, 0], ["F", "8j", 0.2988, 0.2988, 0.326]], "relaxed_in": "r²SCAN+U (U = 2.5 eV on Fe)", "starting_structure": "a calculated one from the Alexandria database"}, "values": {"curie_temperature_K": null, "mean_field_temperature_K": null, "curie_weiss_temperature_K": -0.56, "model_keeps_the_order": false, "magnon_bandwidth_meV": null, "mean_spins_with_what_they_induce_μB": {"Fe": 4.0}, "chief_couplings": [{"pair": "Fe–Fe", "distance_Å": 4.66, "neighbours": 4, "J_meV": -0.01}, {"pair": "Fe–Fe", "distance_Å": 5.73, "neighbours": 8, "J_meV": 0.03}, {"pair": "Fe–Fe", "distance_Å": 6.59, "neighbours": 2, "J_meV": -0.16}, {"pair": "Fe–Fe", "distance_Å": 9.37, "neighbours": 2, "J_meV": 0.0}]}, "ground_state": {"method": "r²SCAN+U", "program": "dft", "energy_above_hull_meV_per_atom": 6, "magnetic_order": "ferromagnetic", "kind_of_order_is_decided_in_this_method": false}, "notes_on_the_results": {"notes": ["They are fitted to E = −Σ J e·e over pairs of unit vectors, so a positive J favours parallel spins. There are 4 couplings, out to 9.4 Å, which take in those of longer bonds. The fit has no separate term for 2 bonds within that reach. The fit misses the energies by 0.00 meV per spin, where those energies span 0.44 meV per spin. One of the orders lies 0.23 meV per spin below the calculated order.", "All of one atom's couplings add up to: Fe −0.15 meV.", "Cooled in UppASD, the model ends in a spiral or canted state, 0.24 meV per spin below this order. In that state the Fe–Fe pairs at 5.73 Å that are parallel in this order have a mean cosine of +0.16, and the Fe–Fe pairs at 6.59 Å that are parallel in this order have a mean cosine of −0.95.", "In a classical Monte Carlo (UppASD) the cooled state orders at 0.25 K, against 1.3 K in mean field. Since that state isn't the collinear order that was calculated, neither of its temperatures is given as a value.", "The remaining notes are on the crystal's structure and ground state.", "The magnetic order is undecided, since the lowest states are too close to rank with confidence."]}, "run_times": {"this_property": ["r²SCAN+U single point, 3 runs (36 atoms, spin-polarised): from 9 s (24 k-points) to 11 s (32 k-points) on 16 vCPUs (AMD EPYC), summing to 31 s.", "r²SCAN+U single point, 10 runs (spin-polarised): from 13 s (18 atoms, 75 k-points) to 41 s (36 atoms, 24 k-points) on 4 vCPUs (AMD EPYC), summing to 5.0 min.", "UppASD, classical Heisenberg Monte Carlo temperature scan with the model's ground state (2 spins and 16 couplings per cell, supercells of some thousands of spins): 28 s on 16 vCPUs (AMD EPYC).", "Together these used 36 vCPU-minutes."]}}